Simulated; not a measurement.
{"formula": "Ba2MgWO6", "space_group": "Fm-3m", "property": "relaxed structure and ground state", "method": {"name": "r²SCAN+D4", "program": "dft", "in_general": "The crystal is relaxed with density functional theory in a plane-wave PAW code, using r²SCAN+D4, with spin. That is r²SCAN, a meta-GGA functional, with the D4 correction for dispersion forces. DFT starts from a learned potential's guess (PET-MAD or PET-OMat) where that lies near the starting structure, and from the starting structure too where the guess goes far. A few collinear magnetic orders are tried wherever a moment survives, and the relaxation keeps the starting symmetry unless such an order lowers it. All this is at 0 K, for perfectly ordered crystals, without zero-point energy, spin–orbit coupling or a Hubbard U. D4 adds an attraction between pairs of atoms, whose strength goes by their elements, their numbers of neighbours and their estimated charges, and a term for triples. For many elements the pairs' strength can change abruptly with the number of neighbours, which put steps of up to 40 meV per atom in the energies of their measured crystals as we scaled the cells. Such steps turned up with Be, Na, Mg, K, Ca, Cr, Mn, Fe, Co, Ni, Rb, Sr, Tc, Ru, Pd, In, Sn, Cs, Ba, Eu, Re, Os, Tl and Pb, though seldom with some of them. Smaller ones, of up to about 7 meV per atom, also turned up with some of the other elements, most often Mo and W."}, "notes": ["The dispersion term of r²SCAN+D4 can change abruptly with an atom's number of neighbours. As we scaled measured crystals' cells, this put steps of up to 29 meV per atom in the energies of some with Mg, and of up to 10 meV per atom in the energies of some with Ba. We didn't check this crystal or its elements' references for such a step. One could make its cell and energy wrong."], "structure": {"cell": {"a": 8.094}, "sites": [["Ba", "8c", 0.25, 0.25, 0.25], ["Mg", "4a", 0, 0, 0], ["W", "4b", 0.5, 0.5, 0.5], ["O", "24e", 0.2616, 0, 0]], "relaxed_in": "r²SCAN+D4", "starting_structure": "a measured one from the Crystallography Open Database", "before_relaxation": {"space_group": "Fm-3m", "cell": {"a": 8.108}, "sites": [["Ba", "8c", 0.25, 0.25, 0.25], ["Mg", "4a", 0, 0, 0], ["W", "4b", 0.5, 0.5, 0.5], ["O", "24e", 0.262, 0, 0]]}}, "values": {"volume_Å3_per_atom": 13.25, "density_g_per_cm3": 7.25, "formation_energy_eV_per_atom": -3.054, "band_gap_eV": 3.34, "least_direct_gap_eV": 3.39, "magnetic_order": "none"}, "measured": ["Measured at an unlisted temperature: a = 8.108 Å (Day et al., Journal of Solid State Chemistry, 2011; COD 1563080). The relaxed volume is 0.5% smaller. In the measured cell, the relaxed fractional coordinates put every atom within 0.01 Å of its measured place."], "notes_on_the_results": {"notes": ["Relaxed Ba₂MgWO₆: space group Fm-3m, 10 atoms in the primitive cell, 13.25 Å³ per atom, 7.25 g/cm³", "Neighbours: Ba has 12 O at 2.86 Å [BaO₁₂ cuboctahedron]. Mg has 6 O at 2.12 Å [MgO₆ octahedron]. W has 6 O at 1.93 Å [WO₆ octahedron]. O has 1 W at 1.93 Å, 1 Mg at 2.12 Å and 4 Ba at 2.86 Å. The shortest Ba–Mg distance is 3.50 Å and Ba–W 3.50 Å.", "Formation energy: −3.054 eV per atom, from bcc Ba (space group Im-3m), hcp Mg (space group P6_3/mmc), bcc W (space group Im-3m) and O₂ molecules.", "Magnetism: no moments survive from a start with parallel spins.", "Band gap (r²SCAN+D4): 3.34 eV, indirect, from Γ to X. The least direct gap is 3.39 eV, at X."]}, "run_times": {"this_calculation": ["r²SCAN+D4 single point, 2 runs (10 atoms): 4 s (7×7×7 k-mesh) and 9 s (4×4×4 k-mesh, spin-polarised) on 4 vCPUs (AMD EPYC).", "r²SCAN+D4 relaxation (10 atoms, 4×4×4 k-mesh, 4 steps): 9 s on 4 vCPUs (AMD EPYC).", "r²SCAN+D4 single point with band energies, 3 runs (10 atoms, 4×4×4 k-mesh): from 3 s (bands at 12 k-points) to 5 s (bands at 33 k-points) on 4 vCPUs (AMD EPYC), summing to 11 s.", "Together these used 2.2 vCPU-minutes."]}}